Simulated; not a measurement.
{"formula": "La2IrTe", "space_group": "R-3m", "property": "electric field gradients and quadrupole couplings", "method": {"name": "r²SCAN+rVV10", "program": "dft", "known_error": "These runs use's own PAW data, which differ from the ground state's."}, "notes": ["The gradients are for atoms at rest. Vzz is the tensor's principal value of largest size. A coupling is the size of eQVzz/h, for the isotope's tabulated quadrupole moment Q (Stone, IAEA, INDC(NDS)-0833, 2021).", "Spin–orbit coupling is left out, which can move the gradients at and beside Ir and Te. In our tests it moved some heavy elements' by next to nothing, and Bi's in Bi₂Se₃ by over half."], "caution": "Some of these results are doubtful; see the notes after them.", "values": {"sites": {"La": {"Vzz_1e21_V_per_m2": -2.15, "asymmetry": 0.0, "isotope": "139La", "quadrupole_coupling_size_MHz": 10.7, "highest_NQR_line_MHz": 2.29}, "Ir": {"Vzz_1e21_V_per_m2": -9.2, "asymmetry": 0.0, "Vzz_axis": "along c", "isotope": "191Ir", "quadrupole_coupling_size_MHz": 181, "highest_NQR_line_MHz": 90.7}, "Te": {"Vzz_1e21_V_per_m2": 7.23, "asymmetry": 0.0}}}, "structure": {"cell": {"a": 4.276, "c": 22.646}, "sites": [["La", "6c", 0, 0, 0.2637], ["Ir", "3a", 0, 0, 0], ["Te", "3b", 0, 0, 0.5]], "relaxed_in": "r²SCAN+rVV10", "starting_structure": "a calculated one from the Alexandria database"}, "ground_state": {"method": "r²SCAN+rVV10", "program": "dft", "energy_above_hull_meV_per_atom": 21, "magnetic_order": "none"}, "notes_on_the_results": {"notes": ["By Löwdin's projections in the DFT code, Ir's d orbitals hold 8.24 electrons, and dxy + dx²−y² − (dxz + dyz)/2 − dz² is −0.03, with z along the axis of Vzz. These counts move charge from anions to cations, so they compare only between sites with like neighbours, and to about 0.03 electron. A positive imbalance makes Vzz more positive, but uneven p orbitals, which aren't counted, often outweigh it.", "The gradient at Ir is less sure than the known error says.", "At La and Te, a coarser mesh of k-points may change the gradient by up to a quarter, or by 0.04 × 10²¹ V/m² where it is small."]}, "run_times": {"this_property": ["r²SCAN+rVV10 single point with electric field gradients (4 atoms, 8,788 k-points): 2.6 min on 4 vCPUs (Intel Xeon).", "r²SCAN+rVV10 single point with electric field gradients on a coarser k-mesh as a check (4 atoms, 4,000 k-points): 51 s on 4 vCPUs (Intel Xeon).", "r²SCAN+rVV10 single point (4 atoms, 2,048 k-points): 27 s on 4 vCPUs (AMD EPYC).", "Together these used 16 vCPU-minutes."]}}